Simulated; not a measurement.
{"formula": "Hf4Rh7Si6", "space_group": "Im-3m", "property": "electric field gradients and quadrupole couplings", "method": {"name": "r²SCAN", "program": "dft", "known_error": "In our tests on 74 crystals, 83 quadrupole couplings of various elements lay typically 10% from the measured ones, and within 25% four times in five, though small ones can be far off."}, "notes": ["The gradients are for atoms at rest. Vzz is the tensor's principal value of largest size. A coupling is the size of eQVzz/h, for the isotope's tabulated quadrupole moment Q (Stone, IAEA, INDC(NDS)-0833, 2021). A site's number counts its element's sites in the structure's order.", "Spin–orbit coupling is left out, which can move the gradients at and beside Hf. In our tests it moved some heavy elements' by next to nothing, and Bi's in Bi₂Se₃ by over half."], "caution": "Some of these results are doubtful; see the notes after them.", "structure": {"cell": {"a": 7.995}, "sites": [["Hf", "8c", 0.25, 0.25, 0.25], ["Rh", "2a", 0, 0, 0], ["Rh", "12d", 0.25, 0, 0.5], ["Si", "12e", 0.3199, 0, 0]], "relaxed_in": "r²SCAN", "starting_structure": "a calculated one from the Alexandria database"}, "values": {"sites": {"Hf": {"Vzz_1e21_V_per_m2": 43.3, "asymmetry": 0.0, "Vzz_axis": "along ⟨111⟩", "isotope": "177Hf", "quadrupole_coupling_size_MHz": 3526, "highest_NQR_line_MHz": 756}, "Rh1": {"Vzz_1e21_V_per_m2": 0.0}, "Rh2": {"Vzz_1e21_V_per_m2": 1.47, "asymmetry": 0.0}, "Si": {"Vzz_1e21_V_per_m2": 1.27, "asymmetry": 0.0}}}, "ground_state": {"method": "r²SCAN", "program": "dft", "energy_above_hull_meV_per_atom": 0, "magnetic_order": "none"}, "notes_on_the_results": {"notes": ["Among the atoms of Hf, Vzz lies along 4 different directions.", "At Rh2 and Si, a coarser mesh of k-points may change the gradient by up to a quarter, or by 0.04 × 10²¹ V/m² where it is small."]}, "run_times": {"this_property": ["r²SCAN single point with electric field gradients, 2 runs (17 atoms): 18 s (7×7×7 k-mesh) and 23 s (9×9×9 k-mesh) on 4 vCPUs (AMD EPYC)."]}}